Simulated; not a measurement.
{"formula": "CaLaAl3O7", "space_group": "P2_1", "property": "Raman spectrum", "method": {"name": "harmonic modes at Γ, from force constants, Born charges and Raman tensors by perturbation theory in r²SCAN, with Placzek's formula for a powder's areas at 532 nm and 300 K, off resonance", "program": "The DFT code, with our own scripts for the modes, their symmetries and their areas", "known_error": "In our tests on 40 insulators, half of 110 measured Raman lines were met within 1.4%, and nine in ten within 7%; the line of largest area was the one that is measured strongest in 8 of 10 crystals (whose spectra we took from memory), and no efficiency was set against a measured one."}, "notes": ["Strongest means of largest area. Widths aren't calculated, and a narrow line may stand taller.", "Only a few kinds of bond are examined in naming a mode's motion, so it may also stretch others.", "Stability away from Γ wasn't calculated.", "The remaining notes are on the crystal's structure and ground state.", "The gap in r²SCAN is typically 20 to 30% too narrow, by our tests."], "caution": "Some of these results are doubtful; see the notes after them.", "values": {"lines_allowed_by_symmetry": 69, "strongest_line_cm-1": 596, "strongest_line_percent_of_area": 10, "strongest_line_efficiency_1e-9_per_cm_per_sr": 12, "total_efficiency_1e-9_per_cm_per_sr": 120, "lines": [{"frequency_cm-1": 67, "symmetry": "B", "area_percent_of_strongest": 1, "kinetic_energy_and_motion": "Ca 52%, O 37%"}, {"frequency_cm-1": 74, "symmetry": "A", "area_percent_of_strongest": 81, "kinetic_energy_and_motion": "Ca 52%, La 38%"}, {"frequency_cm-1": 95, "symmetry": "A", "area_percent_of_strongest": 2, "kinetic_energy_and_motion": "La 51%, O 32%"}, {"frequency_cm-1": 98, "symmetry": "B", "area_percent_of_strongest": 6, "kinetic_energy_and_motion": "O 47%, Ca 26%, La 16%"}, {"frequency_cm-1": 130, "symmetry": "A", "area_percent_of_strongest": 22, "kinetic_energy_and_motion": "La 54%, Ca 22%, O 19%"}, {"frequency_cm-1": 136, "symmetry": "A", "area_percent_of_strongest": 7, "kinetic_energy_and_motion": "La 35%, O 33%, Ca 18%"}, {"frequency_cm-1": 138, "symmetry": "B", "area_percent_of_strongest": 6, "kinetic_energy_and_motion": "La 53%, O 24%, Al 15%"}, {"frequency_cm-1": 155, "symmetry": "B", "area_percent_of_strongest": 7, "kinetic_energy_and_motion": "La 43%, O 26%, Ca 20%"}, {"frequency_cm-1": 158, "symmetry": "A", "area_percent_of_strongest": 8, "kinetic_energy_and_motion": "La 57%, Ca 20%"}, {"frequency_cm-1": 166, "symmetry": "A", "area_percent_of_strongest": 12, "kinetic_energy_and_motion": "Ca 42%, O 33%, Al 22%"}, {"frequency_cm-1": 180, "symmetry": "B", "area_percent_of_strongest": 2, "kinetic_energy_and_motion": "La 35%, Al 31%, O 29%"}, {"frequency_cm-1": 182, "symmetry": "A", "area_percent_of_strongest": 35, "kinetic_energy_and_motion": "O 55%, Al 29%"}, {"frequency_cm-1": 191, "symmetry": "B", "area_percent_of_strongest": 8, "kinetic_energy_and_motion": "O 57%, La 22%, Al 18%"}, {"frequency_cm-1": 195, "symmetry": "A", "area_percent_of_strongest": 9, "kinetic_energy_and_motion": "O 62%, Al 22%, Ca 16%"}, {"frequency_cm-1": 209, "symmetry": "B", "area_percent_of_strongest": 6, "kinetic_energy_and_motion": "O 66%, Ca 22%"}, {"frequency_cm-1": 213, "symmetry": "A", "area_percent_of_strongest": 38, "kinetic_energy_and_motion": "O 63%, Al 22%"}, {"frequency_cm-1": 214, "symmetry": "A", "area_percent_of_strongest": 10, "kinetic_energy_and_motion": "O 66%, Al 20%"}, {"frequency_cm-1": 214, "symmetry": "B", "area_percent_of_strongest": 11, "kinetic_energy_and_motion": "O 41%, Ca 38%"}, {"frequency_cm-1": 229, "symmetry": "B", "area_percent_of_strongest": 25, "kinetic_energy_and_motion": "O 66%, Al 16%"}, {"frequency_cm-1": 234, "symmetry": "A", "area_percent_of_strongest": 21, "kinetic_energy_and_motion": "O 44%, Ca 43%"}, {"frequency_cm-1": 247, "symmetry": "B", "area_percent_of_strongest": 5, "kinetic_energy_and_motion": "O 44%, Ca 35%, Al 21%"}, {"frequency_cm-1": 248, "symmetry": "A", "area_percent_of_strongest": 11, "kinetic_energy_and_motion": "O 62%, Al 22%"}, {"frequency_cm-1": 255, "symmetry": "A", "area_percent_of_strongest": 9, "kinetic_energy_and_motion": "O 75%, Al 22%"}, {"frequency_cm-1": 269, "symmetry": "B", "area_percent_of_strongest": 7, "kinetic_energy_and_motion": "O 70%"}, {"frequency_cm-1": 281, "symmetry": "A", "area_percent_of_strongest": 15, "kinetic_energy_and_motion": "O 86%"}, {"frequency_cm-1": 281, "symmetry": "B", "area_percent_of_strongest": 40, "kinetic_energy_and_motion": "O 81%"}, {"frequency_cm-1": 291, "symmetry": "A", "area_percent_of_strongest": 47, "kinetic_energy_and_motion": "O 82%"}, {"frequency_cm-1": 294, "symmetry": "A", "area_percent_of_strongest": 44, "kinetic_energy_and_motion": "O 80%, Al 16%"}, {"frequency_cm-1": 298, "symmetry": "B", "area_percent_of_strongest": 8, "kinetic_energy_and_motion": "O 64%, Al 32%"}, {"frequency_cm-1": 304, "symmetry": "B", "area_percent_of_strongest": 4, "kinetic_energy_and_motion": "O 52%, Al 25%, Ca 22%"}, {"frequency_cm-1": 309, "symmetry": "A", "area_percent_of_strongest": 21, "kinetic_energy_and_motion": "O 69%, Al 24%"}, {"frequency_cm-1": 327, "symmetry": "B", "area_percent_of_strongest": 5, "kinetic_energy_and_motion": "O 54%, Al 40%"}, {"frequency_cm-1": 338, "symmetry": "B", "area_percent_of_strongest": 42, "kinetic_energy_and_motion": "O 82%, Al 15%"}, {"frequency_cm-1": 341, "symmetry": "A", "area_percent_of_strongest": 26, "kinetic_energy_and_motion": "O 61%, Al 39%"}, {"frequency_cm-1": 366, "symmetry": "B", "area_percent_of_strongest": 7, "kinetic_energy_and_motion": "O 64%, Al 31%"}, {"frequency_cm-1": 377, "symmetry": "A", "area_percent_of_strongest": 4, "kinetic_energy_and_motion": "O 70%, Al 30%"}, {"frequency_cm-1": 378, "symmetry": "B", "area_percent_of_strongest": 3, "kinetic_energy_and_motion": "O 66%, Al 32%"}, {"frequency_cm-1": 384, "symmetry": "B", "area_percent_of_strongest": "<1", "kinetic_energy_and_motion": "O 63%, Al 34%"}, {"frequency_cm-1": 392, "symmetry": "A", "area_percent_of_strongest": 16, "kinetic_energy_and_motion": "O 65%, Al 35%"}, {"frequency_cm-1": 421, "symmetry": "A", "area_percent_of_strongest": 11, "kinetic_energy_and_motion": "O 76%, Al 22%"}, {"frequency_cm-1": 425, "symmetry": "B", "area_percent_of_strongest": 6, "kinetic_energy_and_motion": "O 61%, Al 37%"}, {"frequency_cm-1": 425, "symmetry": "A", "area_percent_of_strongest": 11, "kinetic_energy_and_motion": "O 64%, Al 35%"}, {"frequency_cm-1": 475, "symmetry": "B", "area_percent_of_strongest": 3, "kinetic_energy_and_motion": "O 84%"}, {"frequency_cm-1": 498, "symmetry": "A", "area_percent_of_strongest": 5, "kinetic_energy_and_motion": "O 86%"}, {"frequency_cm-1": 501, "symmetry": "B", "area_percent_of_strongest": 2, "kinetic_energy_and_motion": "O 89%"}, {"frequency_cm-1": 555, "symmetry": "B", "area_percent_of_strongest": "<1", "kinetic_energy_and_motion": "O 78%, Al 22%; stretches Al–O"}, {"frequency_cm-1": 587, "symmetry": "A", "area_percent_of_strongest": 55, "kinetic_energy_and_motion": "O 62%, Al 38%; stretches Al–O"}, {"frequency_cm-1": 596, "symmetry": "A", "area_percent_of_strongest": 100, "kinetic_energy_and_motion": "O 63%, Al 37%"}, {"frequency_cm-1": 601, "symmetry": "B", "area_percent_of_strongest": 3, "kinetic_energy_and_motion": "O 69%, Al 31%"}, {"frequency_cm-1": 612, "symmetry": "B", "area_percent_of_strongest": 8, "kinetic_energy_and_motion": "O 65%, Al 34%; stretches Al–O"}, {"frequency_cm-1": 614, "symmetry": "A", "area_percent_of_strongest": 31, "kinetic_energy_and_motion": "O 61%, Al 39%; stretches Al–O"}, {"frequency_cm-1": 642, "symmetry": "A", "area_percent_of_strongest": 32, "kinetic_energy_and_motion": "Al 51%, O 49%; stretches Al–O"}, {"frequency_cm-1": 650, "symmetry": "B", "area_percent_of_strongest": 4, "kinetic_energy_and_motion": "Al 61%, O 39%; stretches Al–O"}, {"frequency_cm-1": 672, "symmetry": "A", "area_percent_of_strongest": 9, "kinetic_energy_and_motion": "Al 62%, O 38%; stretches Al–O"}, {"frequency_cm-1": 694, "symmetry": "B", "area_percent_of_strongest": "<1", "kinetic_energy_and_motion": "Al 54%, O 45%; stretches Al–O"}, {"frequency_cm-1": 756, "symmetry": "A", "area_percent_of_strongest": 14, "kinetic_energy_and_motion": "O 67%, Al 32%; stretches Al–O"}, {"frequency_cm-1": 759, "symmetry": "B", "area_percent_of_strongest": 5, "kinetic_energy_and_motion": "O 58%, Al 42%; stretches Al–O"}, {"frequency_cm-1": 759, "symmetry": "A", "area_percent_of_strongest": 25, "kinetic_energy_and_motion": "O 64%, Al 36%; stretches Al–O"}, {"frequency_cm-1": 766, "symmetry": "A", "area_percent_of_strongest": 22, "kinetic_energy_and_motion": "O 64%, Al 36%; stretches Al–O"}, {"frequency_cm-1": 772, "symmetry": "B", "area_percent_of_strongest": 5, "kinetic_energy_and_motion": "O 51%, Al 48%; stretches Al–O"}, {"frequency_cm-1": 774, "symmetry": "B", "area_percent_of_strongest": 7, "kinetic_energy_and_motion": "O 70%, Al 30%; stretches Al–O"}, {"frequency_cm-1": 793, "symmetry": "A", "area_percent_of_strongest": 4, "kinetic_energy_and_motion": "O 71%, Al 29%; stretches Al–O"}, {"frequency_cm-1": 805, "symmetry": "B", "area_percent_of_strongest": 3, "kinetic_energy_and_motion": "O 71%, Al 29%; stretches Al–O"}, {"frequency_cm-1": 822, "symmetry": "A", "area_percent_of_strongest": 4, "kinetic_energy_and_motion": "O 72%, Al 28%; stretches Al–O"}, {"frequency_cm-1": 843, "symmetry": "B", "area_percent_of_strongest": 3, "kinetic_energy_and_motion": "O 76%, Al 24%; stretches Al–O"}, {"frequency_cm-1": 848, "symmetry": "A", "area_percent_of_strongest": 2, "kinetic_energy_and_motion": "O 80%, Al 20%; stretches Al–O"}, {"frequency_cm-1": 861, "symmetry": "B", "area_percent_of_strongest": "<1", "kinetic_energy_and_motion": "O 75%, Al 25%; stretches Al–O"}, {"frequency_cm-1": 906, "symmetry": "A", "area_percent_of_strongest": 3, "kinetic_energy_and_motion": "O 77%, Al 23%; stretches Al–O"}, {"frequency_cm-1": 908, "symmetry": "B", "area_percent_of_strongest": 2, "kinetic_energy_and_motion": "O 76%, Al 24%; stretches Al–O"}], "optical_modes_by_where_symmetry_allows_them": {"Raman and infrared": "35A + 34B"}, "mean_electronic_permittivity": 3.13}, "structure": {"cell": {"a": 5.158, "b": 7.807, "c": 7.796, "beta": 90.33}, "sites": [["Ca", "2a", 0.0209, 0, 0.4196], ["La", "2a", 0.0043, 0.6762, 0.0959], ["Al", "2a", 0.4636, 0.194, 0.5991], ["Al", "2a", 0.4579, 0.4813, 0.8853], ["Al", "2a", 0.5007, 0.8364, 0.757], ["O", "2a", 0.2064, 0.9734, 0.1057], ["O", "2a", 0.2004, 0.6922, 0.3877], ["O", "2a", 0.3109, 1.0043, 0.6728], ["O", "2a", 0.298, 0.4148, 0.0762], ["O", "2a", 0.3174, 0.233, 0.4002], ["O", "2a", 0.3061, 0.6799, 0.8534], ["O", "2a", 0.3183, 0.3487, 0.7311]], "relaxed_in": "r²SCAN", "starting_structure": "a calculated one from the Materials Project"}, "ground_state": {"method": "r²SCAN", "program": "dft", "energy_above_hull_meV_per_atom": 10, "magnetic_order": "none"}, "notes_on_the_results": {"notes": ["The line at 74 cm⁻¹ is 81% as strong as the strongest, so a small error could make them change places.", "In the vibration at 596 cm⁻¹, with the largest move of an atom taken as 0.1 Å, the first-order changes of length include −0.01 to +0.11 Å for Al–O (1.73 to 1.78 Å long, and changing most at 1.76), −0.08 to −0.01 Å for Ca–O (2.38 to 2.64 Å long, and changing most at 2.41) and −0.05 to 0.00 Å for La–O (2.46 to 2.78 Å long, and changing most at 2.54).", "For the three strongest lines, the sites with at least 15% of the kinetic energy are: O7 (37%), Al1 (19%) and Al2 (18%) in the A line at 596 cm⁻¹; Ca (52%) and La (38%) in the A line at 74 cm⁻¹; O3 (34%) and Al1 (27%) in the A line at 587 cm⁻¹. An element's sites are numbered in the structure's order.", "Polar modes are given at their transverse frequencies, with only the Raman area that is scattered within about 15 cm⁻¹ of those. Their longitudinal and oblique waves scatter at other frequencies, up to 922 cm⁻¹, and are left out of the lines, the total and the shares."]}, "run_times": {"this_property": ["r²SCAN DFPT Γ-point phonons, permittivity and Born charges with their ground state (24 atoms, 36 k-points, further k-points of its own for the field's response): 44 s on 16 vCPUs (AMD EPYC).", "r²SCAN DFPT Raman tensors and χ⁽²⁾ with their ground state (24 atoms, 12 k-points, 36-point k-mesh for the density and further k-points of its own for the field's response): 63 s on 16 vCPUs (AMD EPYC).", "Together these used 29 vCPU-minutes."]}}